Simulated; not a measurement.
{"formula": "C18H18N4O6", "space_group": "P1", "property": "effective masses", "method": {"name": "r²SCAN+rVV10 without spin–orbit coupling or phonons, as the bare bands' conductivity masses, averaged over each edge's carriers at 300 K", "program": "The DFT code and BoltzTraP2 26.3.1", "known_error": "We have no test on crystals of molecules or on bands as narrow as its electrons', whose masses depend strongly on the functional, and whose real carriers often hop as small polarons."}, "notes": ["A carrier's mass is the harmonic mean over directions.", "The distance to the next band is the least at one k-point, among the states within 0.1 eV of the edge.", "Values are capped at 50 mₑ. A heavier mass is only rough, and the interpolation's noise can make it far too light.", "Coordinates of k are in the reciprocal axes of the conventional cell."], "caution": "The crystal's structure or ground state is in some doubt; see the notes after the results.", "structure": {"cell": {"a": 4.641, "b": 5.562, "c": 16.403, "alpha": 89.93, "beta": 91.28, "gamma": 98.35}, "sites": [["C", "1a", 0, 0, 0], ["C", "1a", 0.0161, 0.9267, 0.6021], ["C", "1a", 0.0297, 0.8234, 0.303], ["C", "1a", 0.0783, 0.7577, 0.0324], ["C", "1a", 0.1709, 0.5191, 0.4282], ["C", "1a", 0.1843, 0.962, 0.7652], ["C", "1a", 0.2054, 0.7776, 0.6332], ["C", "1a", 0.198, 0.6193, 0.9632], ["C", "1a", 0.2541, 0.9025, 0.3587], ["C", "1a", 0.2901, 0.7963, 0.7151], ["C", "1a", 0.3265, 0.7515, 0.4211], ["C", "1a", 0.3422, 0.613, 0.1459], ["C", "1a", 0.6299, 0.4917, 0.2527], ["C", "1a", 0.8743, 0.5909, 0.3098], ["C", "1a", 0.8947, 0.2829, 0.7953], ["C", "1a", 0.9099, 0.0918, 0.653], ["C", "1a", 0.9458, 0.4405, 0.373], ["C", "1a", 0.9908, 0.1153, 0.7362], ["H", "1a", 0.2026, 0.1207, 0.9867], ["H", "1a", 0.2284, 0.3973, 0.4755], ["H", "1a", 0.2484, 0.9751, 0.8291], ["H", "1a", 0.2888, 0.648, 0.5943], ["H", "1a", 0.373, 0.0839, 0.3531], ["H", "1a", 0.4374, 0.6798, 0.7401], ["H", "1a", 0.4639, 0.9336, 0.0903], ["H", "1a", 0.4291, 0.4415, 0.2861], ["H", "1a", 0.5048, 0.8142, 0.4632], ["H", "1a", 0.6796, 0.3297, 0.2212], ["H", "1a", 0.6695, 0.317, 0.7956], ["H", "1a", 0.779, 0.5201, 0.9162], ["H", "1a", 0.8266, 0.2587, 0.3789], ["H", "1a", 0.8747, 0.964, 0.9431], ["H", "1a", 0.8798, 0.6505, 0.0545], ["H", "1a", 0.9571, 0.2204, 0.0906], ["H", "1a", 0.9517, 0.9188, 0.5382], ["H", "1a", 0.9779, 0.9421, 0.254], ["O", "1a", 0.1911, 0.4127, 0.1483], ["O", "1a", 0.4597, 0.6119, 0.9579], ["O", "1a", 0.5814, 0.6724, 0.1933], ["O", "1a", 0.611, 0.388, 0.6593], ["O", "1a", 0.6656, 0.228, 0.5418], ["O", "1a", 0.8281, 0.1116, 0.0541], ["N", "1a", 0.0874, 0.3758, 0.8481], ["N", "1a", 0.2905, 0.8003, 0.0981], ["N", "1a", 0.7162, 0.2458, 0.6154], ["N", "1a", 0.9967, 0.512, 0.9081]], "relaxed_in": "r²SCAN+rVV10", "starting_structure": "a measured one from the Crystallography Open Database"}, "values": {"electron_mass_mₑ": 7.6, "electron_masses_by_direction_mₑ": {"at 4° from a": 3.3, "at 4° from b": 11, "along c": "over 50"}, "electron_density_of_states_mass_mₑ": 7.1, "effective_density_of_conduction_states_at_300_K_per_cm3": 4.8e+20, "conduction_bottom_at": "zone-boundary point k = (0.5, −0.5, 0)", "distance_to_the_next_conduction_band_eV": 1.07, "hole_mass_mₑ": 2.7, "hole_masses_by_direction_mₑ": {"along a": 0.91, "normal to the ac plane": 42, "along c": "over 50"}, "hole_density_of_states_mass_mₑ": 4.7, "effective_density_of_valence_states_at_300_K_per_cm3": 2.5e+20, "valence_top_at": "zone-boundary point k = (0.5, −0.5, 0)", "distance_to_the_next_valence_band_eV": 0.51}, "ground_state": {"method": "r²SCAN+rVV10", "program": "dft", "energy_above_hull_meV_per_atom": 301, "magnetic_order": "none"}, "notes_on_the_results": {"notes": ["Electrons, whose edge lies at the zone-boundary point k = (0.5, −0.5, 0): 3.32 mₑ at 4° from a, 10.8 at 4° from b and 61000 along c, with a harmonic mean of 7.62. Their density-of-states mass, with all bands and valleys, is 7.15 mₑ. At the edge's own wavevector, the next band lies 1.47 eV higher. Among the states within 0.1 eV of the edge, that vertical distance falls to about 1.07 eV.", "Holes, whose edge lies at the zone-boundary point k = (0.5, −0.5, 0): 0.91 mₑ along a, 42.0 normal to the ac plane and 1700 along c, with a harmonic mean of 2.66. Their density-of-states mass, with all bands and valleys, is 4.66 mₑ. At the edge's own wavevector, the next band lies 0.63 eV lower. Among the states within 0.1 eV of the edge, that vertical distance falls to about 0.51 eV.", "The remaining notes are on the crystal's structure and ground state.", "In our tests on crystals of molecules, so narrow a gap in r²SCAN+rVV10 was typically 25 to 40% narrower than HSE06's, which may itself be too narrow."]}, "run_times": {"this_property": ["r²SCAN+rVV10 single point with band energies, 6 runs (46 atoms, 24 k-points): from 8 s (bands at 1 k-point) to 47 s (bands at 320 k-points) on 16 vCPUs (AMD EPYC), summing to 3.2 min.", "BoltzTraP2, band interpolation and Boltzmann transport (46 atoms, 2 bands, 582 irreducible k-points): 6 s on 4 vCPUs (AMD EPYC).", "Together these used 52 vCPU-minutes."]}}